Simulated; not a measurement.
{"formula": "C2H10N2O12S4Zn3", "space_group": "C2/c", "property": "relaxed structure and formation energy", "method": {"name": "r²SCAN+rVV10", "program": "dft", "known_error": "On molecular and organic crystals with hydrogen in our tests, none with a Hubbard U, it put 14 formation energies 0.1 eV per atom below their measured enthalpies, and made volumes 5% too small, on average. Its competing phases and elements may have used any of our builds. Put on one zero, their energies agreed within 0.13 meV per atom in nine of ten, but about one magnetic run in fifty ended in another state."}, "notes": ["The hull is built from a list of measured and predicted phases of these elements, in the same method. Most of those were relaxed by a learned potential and then loosely by DFT, which in a few left the potential's cell as it was.", "The formation energy leaves out zero-point energy, which matters with so much hydrogen, and in our tests those of compounds rich in N–H bonds lay 0.06 to 0.19 eV per atom below their measured enthalpies.", "An organic compound can lie far above the hull and still keep, since its bonds change only over high barriers.", "The groups are judged by their atoms' distances, and leave out bonds to metals.", "A label such as H1 counts that element's sites, in the structure's order.", "Our list of phases has no other structure of this formula, so none was compared.", "The gap in r²SCAN+rVV10 is typically 20 to 30% too narrow, by our tests."], "structure": {"cell": {"a": 13.477, "b": 8.309, "c": 12.817, "beta": 105.93}, "sites": [["N", "8f", 0.1903, 0.0529, 0.0237], ["H", "8f", 0.1309, 0.0976, 0.0514], ["H", "8f", 0.1626, 0.0418, 0.4722], ["H", "8f", 0.1711, 0.21, 0.8922], ["H", "8f", 0.2039, 0.3772, 0.0598], ["H", "8f", 0.247, 0.0067, 0.0885], ["Zn", "4e", 0, 0.9935, 0.25], ["Zn", "8f", 0.0396, 0.377, 0.405], ["C", "8f", 0.2323, 0.1773, 0.9642], ["S", "8f", 0.0683, 0.289, 0.6321], ["S", "8f", 0.165, 0.2454, 0.2618], ["O", "8f", 0.0238, 0.117, 0.6253], ["O", "8f", 0.0285, 0.391, 0.9201], ["O", "8f", 0.0837, 0.2464, 0.15], ["O", "8f", 0.1258, 0.2906, 0.5436], ["O", "8f", 0.1283, 0.1068, 0.3222], ["O", "8f", 0.142, 0.3972, 0.3192]], "relaxed_in": "r²SCAN+rVV10", "before_relaxation": {"source": "a measured one from the Crystallography Open Database", "space_group": "C2/c", "cell": {"a": 13.738, "b": 8.349, "c": 13.028, "beta": 106.23}, "sites": [["N", "8f", 0.1911, 0.0552, 0.0243], ["H", "8f", 0.142, 0.098, 0.049], ["H", "8f", 0.168, 0.026, 0.482], ["H", "8f", 0.1795, 0.2096, 0.9013], ["H", "8f", 0.2122, 0.3673, 0.0576], ["H", "8f", 0.243, 0.021, 0.08], ["Zn", "4e", 0, 0.9929, 0.25], ["Zn", "8f", 0.037, 0.375, 0.405], ["C", "8f", 0.2319, 0.1776, 0.9648], ["S", "8f", 0.068, 0.2892, 0.6304], ["S", "8f", 0.1627, 0.2464, 0.2654], ["O", "8f", 0.0221, 0.1219, 0.6282], ["O", "8f", 0.0251, 0.3935, 0.9191], ["O", "8f", 0.0865, 0.2493, 0.1537], ["O", "8f", 0.1201, 0.2832, 0.5411], ["O", "8f", 0.1252, 0.1083, 0.3216], ["O", "8f", 0.1393, 0.3948, 0.3221]]}}, "values": {"formation_energy_eV_per_atom": -0.978, "energy_above_hull_meV_per_atom": 151, "cohesive_energy_eV_per_atom": 4.01, "band_gap_eV": 5.14, "gap_is_direct": true, "least_direct_gap_eV": 5.14, "density_g_per_cm3": 2.78, "volume_Å3_per_atom": 10.46, "magnetic_order": "none", "covalent_groups_of_non_metals_per_formula_unit": {"C2H10N2": 1, "SO3": 4}, "dimensions_of_bonding": 2, "is_polar": false, "nearest_neighbours_Å": {"N–H": 1.03, "H–C": 1.09, "S–O": 1.53, "Zn–O": 1.94}, "neighbours": {"N": "3 H (2 at 1.03 and 1 at 1.04 Å) and 1 C at 1.49 Å", "H1, H2 and H5": "1 N at 1.03 to 1.04 Å, facing 1 O at 1.87 to 1.99 Å (N–H···O 143 to 167°)", "H3 and H4": "1 C at 1.09 Å", "Zn1": "4 O (2 at 1.94 and 2 at 1.96 Å) [ZnO₄ tetrahedron, angles 99 to 124°]", "Zn2": "5 O (4 at 1.95 to 1.99 and 1 at 2.65 Å) [1 more O at 2.88 Å]", "C": "2 H at 1.09 Å (110° apart), 1 N at 1.49 Å and 1 C at 1.51 Å (N–C–C 110°)", "S1 and S2": "3 O at 1.53 to 1.55 Å", "O1, O3, O4, O5 and O6": "1 S at 1.53 to 1.55 Å and 1 Zn at 1.94 to 1.99 Å (S–O–Zn 112 to 131°)", "O2": "1 S at 1.55 Å and 2 Zn at 1.95 and 2.65 Å"}, "shortest_distances_of_other_pairs_Å": {"Zn–S": 2.92, "Zn–Zn": 3.56}, "lowest_mixture_of_other_formulas": [{"formula": "(NH4)2SO4", "space_group": "Pna2_1", "share_of_atoms": 0.386, "formation_energy_eV_per_atom": -0.92, "structure_is_from": "the Materials Project"}, {"formula": "ZnCO3", "space_group": "R-3c", "share_of_atoms": 0.303, "formation_energy_eV_per_atom": -1.623, "structure_is_from": "the Materials Project"}, {"formula": "(NH4)2Zn(SO4)2·6H2O", "space_group": "P2_1/c", "share_of_atoms": 0.177, "formation_energy_eV_per_atom": -1.111, "structure_is_from": "the Materials Project"}, {"formula": "S", "share_of_atoms": 0.061}, {"formula": "ZnS", "space_group": "F-43m", "share_of_atoms": 0.045, "formation_energy_eV_per_atom": -0.973, "structure_is_from": "the Materials Project"}, {"formula": "ZnSO4·H2O", "space_group": "C2/c", "share_of_atoms": 0.027, "formation_energy_eV_per_atom": -1.469, "structure_is_from": "the Materials Project"}], "energy_above_that_mixture_meV_per_atom": 151}, "measured": ["Measured at an unlisted temperature: a = 13.738 Å, b = 8.349 Å, c = 13.028 Å and β = 106.23° (Tiwari et al., Chemical Communications, 2015; COD 7118376). The relaxed volume is 3.8% smaller. In the measured cell, the relaxed fractional coordinates put every atom but H within 0.10 Å of its measured place, and every H within 0.19 Å. A measured place of H is often rough, above all where it was found with X-rays, which hardly see H and put it too near the atom that it is bonded to.", "Measured: volume 10.87 Å³/atom (296 K, diffraction)."], "notes_on_the_results": {"notes": ["DFT reaches this structure both by itself and after a learned potential has taken the relaxation's first steps. No distortion of lower symmetry was looked for, except any that an order of spins or orbitals brings, so the crystal may be unstable against one.", "Through its 4 O, Zn1 shares corners with 4 S. Through its 5 O, Zn2 shares edges with 1 Zn and 1 S, and corners with 3 S. Through its 3 O, S1 shares an edge with 1 Zn, and corners with 2 Zn. Through its 3 O, S2 shares corners with 3 Zn. That count leaves out N and C.", "The strongest bonds, judged by their lengths, form layers and separate C₂H₁₀N₂ groups, and the shortest contact between those is H–O at 1.87 Å. Between atoms other than H it is N–O at 2.82 Å.", "The formation energy is relative to N₂ molecules, H₂ molecules, hcp Zn, graphite, orthorhombic S₈ and O₂ molecules.", "The relaxed crystal is itself among the listed phases, and the Materials Project or the COD lists a sample in its space group.", "No moments survive from a start with parallel spins.", "The band gap is direct, at a point near k = (0.41, 0, −0.5). Here k is in the reciprocal axes of the conventional cell."]}, "run_times": {"relaxation_and_ground_state": ["The learned potential PET-MAD, first guess at the structure, which DFT may not use (66 atoms): 25 s on 4 vCPUs (AMD EPYC).", "r²SCAN+rVV10 single point, 2 runs (66 atoms, 18 k-points, spin-polarised): 17 to 18 s each on 16 vCPUs (AMD EPYC).", "r²SCAN+rVV10 relaxation, 4 runs (66 atoms): from 18 s (15 k-points, 6 steps) to 42 s (18 k-points, 13 steps) on 16 vCPUs (AMD EPYC), summing to 1.7 min.", "r²SCAN+rVV10 single point with band energies, 3 runs (66 atoms, 18 k-points): from 19 s (bands at 20 k-points) to 24 s (bands at 35 k-points) on 16 vCPUs (AMD EPYC), summing to 67 s.", "Together these used 57 vCPU-minutes."]}}